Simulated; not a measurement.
{"property": "hyperfine couplings of a paramagnetic defect, as ESR and ENDOR would see them", "host": "rock-salt MgO", "formula": "MgO", "defect": "Li on a site of Mg next to Sc on a site of Mg", "symbol": "Li_Mg–Sc_Mg", "charge": 1, "spin_S": "1/2", "method": "Every coupling is calculated by DFT, and not measured, in the plane-wave PAW program VASP 6.6.1 (a patched build), with the tensors as in Szász, Hornos, Marsman and Gali (Phys. Rev. B 88, 075202). Each is under its method's name: the screened hybrid HSE06; DD-PBE0, an unscreened hybrid with a share of 1/ε∞ = 0.333 of exact exchange (with ε∞ from r²SCAN in our DFT code); the meta-GGA r²SCAN; or the GGA PBEsol. With less exact exchange a trapped carrier tends to spread further. The cell has 160 sites, on r²SCAN's lattice from our DFT code, with the Γ point alone, a cutoff of 435 eV and the PAW files Li_sv_GW, Mg_pv, O and Sc_sv. The starting structure and the spin came from an earlier search over sites, shapes and spins, in r²SCAN and HSE06 in our DFT code. HSE06 relaxed it at that spin, aiming at forces under 0.05 eV/Å. Each method was then made self-consistent at that one structure and spin, from HSE06's orbitals. The contact term includes VASP's perturbative term for the core's polarisation at O and Sc, which VASP finds with a GGA's potential in every method. It leaves out the frozen core's polarisation at Mg. The calculation is scalar-relativistic, with no spin–orbit coupling, and so has no g shift and no orbital term. It has no vibrations either. Nuclear spins, moments and abundances are from EasySpin's table, after Stone (IAEA INDC(NDS)-0658 and 0650).", "lab_check": "For nuclei other than transition-metal guests' own, the method passed its check against 73 measured couplings of 45 centres: HSE06's median error in a coupling's size was 7%, with 65 within 30%. DD-PBE0's was 7%, r²SCAN's 10% and PBEsol's 19%. HSE06's median error in 16 measured quadrupole couplings' sizes was 8%, and 58 of 71 centres had the point group of their source's model. Signs weren't checked, and many of the measured values were read from abstracts or from others' tables. Another 8 measured centres have no finished calculation.", "known_error": "In tests in HSE06 on a few centres, the largest coupling of the atom with the most spin changed by up to 7% in a cell twice as large (5 centres, in SiC, AlN, Si₃N₄ and HfO₂), by up to 3% with a higher cutoff and finer grids (9 centres), and by under 1% when relaxed further (10). In the first two of those tests, weaker couplings changed by up to 11% and 6%. All of those were at the Γ point. For five more centres in smaller cells of InGaZnO₄, In₂O₃ and ZnO, three of them at a mean-value point, the higher cutoff and finer grids changed none by over 4%. In narrower gaps the spin reaches further, and the errors are larger: for Se⁺ in Si, in PBEsol, 512 sites on a mesh changed the nearest Si's coupling by about 20%, and a weaker one by over a factor of two. Each PAW file was tested on a few small radicals or free ions, against all-electron X2C in PySCF in the same functional, with the coupling's operator by our own code. Each isotope below has VASP's error in a for the worst test with s-like spin, and for the worst with pure p or d spin, whose a comes from polarisation alone, where there was such a test. Those errors are percentages of the all-electron HSE06 value, and a positive one lies on the side away from zero. With p or d spin, much of r²SCAN's and PBEsol's difference from HSE06 in a is this error in the core's treatment, so b and the atoms' spins compare the functionals more fairly. The field gradients weren't tested in that way. Quadrupole couplings of B, Zn, Ga, Ge and In may be somewhat off. Searching 61 defects again, with three times the random moves, found a lower state at 7 of their 183 stable charges (4%).", "definitions": "Couplings are for H = S·A·I, with the state's whole spin S, and include the sign of the isotope's magnetic moment. The isotropic part a is the contact term. The axial part b is half of the dipolar principal value of largest size, so an axial tensor has a + 2b along its axis and a − b across it. At g = 2, 28.0 MHz splits a line by 1 mT. Vzz is the electric field gradient's principal value of largest size, and η is |Vxx − Vyy|/|Vzz|. In the methods other than HSE06, b and Vzz are from the principal values whose axes lie nearest to HSE06's. An atom's spin is the net spin, in electrons, of all the space that is nearer to it than to any other atom, so a vacancy's is shared among its neighbours. The parts by angular momentum are those within its PAW sphere, which misses much of a diffuse orbital and can take in some of a neighbour's. Places are in Å from the defect's middle. They and the axes are in the Cartesian frame of the primitive cell below. A small v is a vacancy.", "notes": ["DD-PBE0 gathers the spin more tightly, and has a force of 0.3 eV/Å at this structure. In a host that screens so weakly HSE06 can still spread a hole too far.", "The quadrupole coupling of Li may be somewhat too large. "], "structure_in_HSE06": {"in_words": "One Li lies on a 6-fold site of Mg, with 6 O at 1.95 to 2.32 Å. One Sc lies on a 6-fold site of Mg, with 6 O at 2.06 to 2.13 Å. Those two atoms are 3.02 Å apart.", "atoms_as_element_x_y_z_spin": ["Li -1.06 -0.10 1.07 0.00", "Sc 1.06 0.10 -1.07 0.00", "O -1.00 -2.05 1.00 0.00", "O 1.15 0.11 1.00 0.02", "O -1.00 0.11 -1.15 0.02", "O -1.00 0.12 3.13 0.06", "O -3.12 0.12 1.00 0.06", "O 1.10 -1.99 -1.10 0.00", "O 1.09 2.20 -1.09 0.00", "O 3.20 0.10 -1.10 0.00", "O 1.10 0.10 -3.20 0.00", "O -1.00 2.22 1.00 0.66", "Mg -1.00 -1.99 3.09 0.00", "Mg -3.09 -1.99 1.00 0.00", "Mg -3.08 0.10 3.08 0.00", "Mg 1.08 -2.02 1.04 0.00", "Mg -1.04 -2.02 -1.08 0.00"]}, "spin_on_all_atoms_by_element": {"HSE06": {"Li": 0.0, "Mg": -0.03, "O": 1.03, "Sc": 0.0}, "DD-PBE0": {"Li": 0.0, "Mg": -0.02, "O": 1.02, "Sc": 0.0}, "r²SCAN": {"Li": 0.0, "Mg": -0.03, "O": 1.04, "Sc": 0.0}, "PBEsol": {"Li": 0.0, "Mg": -0.02, "O": 1.02, "Sc": 0.0}}, "isotopes": {"⁷Li": {"I": "3/2", "γ/2π_MHz/T": 16.548, "Q_barn": -0.04, "natural_abundance_percent": 92.41, "tests_on_radicals": {"with s-like spin": {"all_electron_a_in_HSE06_MHz": 385, "VASP's_error_percent": {"HSE06": -5, "r²SCAN": -7, "PBEsol": -4}}}}, "⁴⁵Sc": {"I": "7/2", "γ/2π_MHz/T": 10.359, "Q_barn": -0.22, "natural_abundance_percent": 100.0, "tests_on_radicals": {"with pure d spin": {"all_electron_a_in_HSE06_MHz": -230, "VASP's_error_percent": {"HSE06": 3, "r²SCAN": -24, "PBEsol": 4}}, "with s-like spin": {"all_electron_a_in_HSE06_MHz": 1569, "VASP's_error_percent": {"HSE06": -4, "r²SCAN": 1, "PBEsol": -4}}, "VASP's_error_in_b_in_HSE06_percent": 13}}, "¹⁷O": {"I": "5/2", "γ/2π_MHz/T": -5.774, "Q_barn": -0.0256, "natural_abundance_percent": 0.038, "tests_on_radicals": {"with s-like spin": {"all_electron_a_in_HSE06_MHz": -275, "VASP's_error_percent": {"HSE06": 3, "r²SCAN": 15, "PBEsol": 6}}, "with pure p spin": {"all_electron_a_in_HSE06_MHz": -58.8, "VASP's_error_percent": {"HSE06": 5, "r²SCAN": 69, "PBEsol": 19}}, "VASP's_error_in_b_in_HSE06_percent": 2}}, "²⁵Mg": {"I": "5/2", "γ/2π_MHz/T": -2.608, "Q_barn": 0.199, "natural_abundance_percent": 10.0, "tests_on_radicals": {"with s-like spin": {"all_electron_a_in_HSE06_MHz": -177, "VASP's_error_percent": {"HSE06": 0, "r²SCAN": -6, "PBEsol": 0}}, "VASP's_error_in_b_in_HSE06_percent": 1}}}, "about_the_shells": "No symmetry was imposed on the runs. The approximate point group has those of the crystal's operations that keep the nearby atoms within 0.07 Å (0.2 Å in a flexible network, if its bonds match), and the main spins and their couplings within 15%, in HSE06 or on a mesh if one was run. Spins and tensors are averaged over it, since the supercell and its k-point often have less symmetry than the defect. Where they split like nuclei by more than that, the group found is too low. A shell is the nuclei of one element that lie about as far from the defect's middle and whose principal values match within about 5% of the largest, by symmetry or by chance. Its values are their mean, and its place, neighbours and axis are those of one of them. Only the defect's own atoms, those with the most spin and the most strongly coupled are given, and none that lies nearly as close to the defect's image in the next cell. The values are for one frozen structure, whose spin can be gathered on fewer atoms than ESR finds. A real centre that hops or tunnels between like distortions shows their average, and one on another of the host's sites may differ.", "approximate_point_group": "Cs", "shells": [{"nucleus": "⁷Li", "count": 1, "role": "the defect's own", "place_Å": "-1.06 -0.10 1.07", "from_the_nearest_atom_with_the_most_spin_Å": 2.32, "neighbours": "6 O at 1.95 to 2.32 Å", "spin_on_each_atom": {"HSE06": -0.001, "DD-PBE0": 0.001, "r²SCAN": -0.001, "PBEsol": 0.001}, "spin_in_its_sphere_in_HSE06": {"s": -0.001, "p": -0.001}, "isotropic_a_MHz": {"HSE06": -5.58, "DD-PBE0": -5.55, "PBEsol": -2.05}, "axial_b_MHz": {"HSE06": 1.8, "DD-PBE0": 2.23, "r²SCAN": 1.03, "PBEsol": 0.79}, "principal_values_in_HSE06_MHz": [-7.39, -7.37, -1.99], "axis_of_b_in_HSE06": "0.03 1.00 -0.03", "quadrupole_coupling_eQVzz/h_MHz": {"HSE06": -0.05, "DD-PBE0": -0.07, "r²SCAN": -0.06, "PBEsol": -0.04}}, {"nucleus": "⁴⁵Sc", "count": 1, "role": "the defect's own", "place_Å": "1.06 0.10 -1.07", "from_the_nearest_atom_with_the_most_spin_Å": 3.6, "neighbours": "6 O at 2.06 to 2.13 Å", "spin_on_each_atom": {"HSE06": -0.001, "DD-PBE0": -0.001, "r²SCAN": -0.001, "PBEsol": -0.001}, "spin_in_its_sphere_in_HSE06": {"d": -0.001}, "isotropic_a_MHz": {"HSE06": -0.71, "DD-PBE0": -0.59, "r²SCAN": -1.15, "PBEsol": -1.06}, "core's_part_of_a_in_HSE06_MHz": 0.12, "axial_b_MHz": {"HSE06": 0.3, "DD-PBE0": 0.34, "r²SCAN": 0.19, "PBEsol": 0.15}, "principal_values_in_HSE06_MHz": [-1.05, -0.97, -0.1], "axis_of_b_in_HSE06": "0.63 -0.46 -0.63", "quadrupole_coupling_eQVzz/h_MHz": {"HSE06": 2.92, "DD-PBE0": 2.94, "r²SCAN": 2.94, "PBEsol": 2.98}, "η_in_HSE06": 0.36}, {"nucleus": "¹⁷O", "count": 1, "role": "the one with the most spin in HSE06", "place_Å": "-1.00 2.22 1.00", "neighbours": "5 Mg at 2.14 to 2.21 Å and 1 Li at 2.32 Å", "spin_on_each_atom": {"HSE06": 0.658, "DD-PBE0": 0.766, "r²SCAN": 0.419, "PBEsol": 0.323}, "spin_in_its_sphere_in_HSE06": {"s": 0.01, "p": 0.535}, "isotropic_a_MHz": {"HSE06": -37.2, "DD-PBE0": -44.0, "r²SCAN": -49.1, "PBEsol": -12.5}, "core's_part_of_a_in_HSE06_MHz": 84.3, "axial_b_MHz": {"HSE06": -100.0, "DD-PBE0": -115, "r²SCAN": -63.8, "PBEsol": -47.6}, "principal_values_in_HSE06_MHz": [-237, 62.8, 62.7], "axis_of_b_in_HSE06": "0.08 0.99 -0.08", "quadrupole_coupling_eQVzz/h_MHz": {"HSE06": -13.0, "DD-PBE0": -15.2, "r²SCAN": -7.93, "PBEsol": -5.78}, "η_in_HSE06": 0.01}, {"nucleus": "¹⁷O", "count": 2, "place_Å": "-1.00 0.12 3.13", "from_the_nearest_atom_with_the_most_spin_Å": 2.99, "neighbours": "5 Mg at 2.06 to 2.11 Å and 1 Li at 2.07 Å", "spin_on_each_atom": {"HSE06": 0.057, "DD-PBE0": 0.041, "r²SCAN": 0.067, "PBEsol": 0.063}, "spin_in_its_sphere_in_HSE06": {"s": 0.001, "p": 0.05}, "isotropic_a_MHz": {"HSE06": -4.63, "DD-PBE0": -4.91, "r²SCAN": -7.53, "PBEsol": -2.22}, "core's_part_of_a_in_HSE06_MHz": 8.0, "axial_b_MHz": {"HSE06": -9.6, "DD-PBE0": -7.2, "r²SCAN": -10.8, "PBEsol": -9.65}, "principal_values_in_HSE06_MHz": [-23.8, 4.97, 4.96], "axis_of_b_in_HSE06": "-0.07 -0.66 0.74", "quadrupole_coupling_eQVzz/h_MHz": {"HSE06": -1.16, "DD-PBE0": -0.92, "r²SCAN": -1.26, "PBEsol": -1.14}, "η_in_HSE06": 0.16}, {"nucleus": "¹⁷O", "count": 2, "place_Å": "1.07 4.29 1.00", "from_the_nearest_atom_with_the_most_spin_Å": 2.93, "neighbours": "6 Mg at 2.08 to 2.14 Å", "spin_on_each_atom": {"HSE06": 0.042, "DD-PBE0": 0.034, "r²SCAN": 0.046, "PBEsol": 0.044}, "spin_in_its_sphere_in_HSE06": {"s": 0.001, "p": 0.037}, "isotropic_a_MHz": {"HSE06": -2.46, "DD-PBE0": -3.07, "r²SCAN": -4.81, "PBEsol": -1.14}, "core's_part_of_a_in_HSE06_MHz": 6.13, "axial_b_MHz": {"HSE06": -7.42, "DD-PBE0": -6.23, "r²SCAN": -7.71, "PBEsol": -7.01}, "principal_values_in_HSE06_MHz": [-17.3, 4.98, 4.94], "axis_of_b_in_HSE06": "0.66 0.75 -0.04", "quadrupole_coupling_eQVzz/h_MHz": {"HSE06": -0.99, "DD-PBE0": -0.91, "r²SCAN": -0.88, "PBEsol": -0.77}, "η_in_HSE06": 0.33}, {"nucleus": "¹⁷O", "count": 2, "place_Å": "-1.00 4.30 3.08", "from_the_nearest_atom_with_the_most_spin_Å": 2.94, "neighbours": "6 Mg at 2.08 to 2.13 Å", "spin_on_each_atom": {"HSE06": 0.029, "DD-PBE0": 0.023, "r²SCAN": 0.033, "PBEsol": 0.032}, "spin_in_its_sphere_in_HSE06": {"p": 0.026}, "isotropic_a_MHz": {"HSE06": -1.47, "DD-PBE0": -1.78, "r²SCAN": -3.11, "PBEsol": -0.69}, "core's_part_of_a_in_HSE06_MHz": 4.21, "axial_b_MHz": {"HSE06": -5.21, "DD-PBE0": -4.4, "r²SCAN": -5.54, "PBEsol": -5.12}, "principal_values_in_HSE06_MHz": [-11.9, 3.76, 3.72], "axis_of_b_in_HSE06": "0.04 0.79 0.61", "quadrupole_coupling_eQVzz/h_MHz": {"HSE06": -0.72, "DD-PBE0": -0.68, "r²SCAN": -0.69, "PBEsol": -0.66}, "η_in_HSE06": 0.48}, {"nucleus": "¹⁷O", "count": 2, "place_Å": "1.15 0.11 1.00", "from_the_nearest_atom_with_the_most_spin_Å": 3.01, "neighbours": "1 Sc at 2.06 Å, 4 Mg at 2.09 to 2.14 Å and 1 Li at 2.22 Å", "spin_on_each_atom": {"HSE06": 0.019, "DD-PBE0": 0.016, "r²SCAN": 0.019, "PBEsol": 0.018}, "spin_in_its_sphere_in_HSE06": {"p": 0.017}, "isotropic_a_MHz": {"HSE06": -1.16, "DD-PBE0": -1.62, "r²SCAN": -1.69, "PBEsol": -0.3}, "core's_part_of_a_in_HSE06_MHz": 2.78, "axial_b_MHz": {"HSE06": -3.49, "DD-PBE0": -3.14, "r²SCAN": -3.33, "PBEsol": -3.01}, "principal_values_in_HSE06_MHz": [-8.14, 2.34, 2.31], "axis_of_b_in_HSE06": "0.72 -0.69 0.09", "quadrupole_coupling_eQVzz/h_MHz": {"HSE06": -0.77, "DD-PBE0": -0.76, "r²SCAN": -0.8, "PBEsol": -0.84}, "η_in_HSE06": 0.35}, {"nucleus": "²⁵Mg", "count": 1, "place_Å": "-1.01 4.43 1.01", "from_the_nearest_atom_with_the_most_spin_Å": 2.21, "neighbours": "6 O at 2.01 to 2.21 Å", "spin_on_each_atom": {"HSE06": 0.003, "DD-PBE0": 0.005, "r²SCAN": 0.002, "PBEsol": 0.003}, "spin_in_its_sphere_in_HSE06": {"s": -0.003, "d": 0.002}, "isotropic_a_MHz": {"HSE06": 6.37, "DD-PBE0": 6.44, "r²SCAN": 3.65, "PBEsol": 2.3}, "axial_b_MHz": {"HSE06": -0.61, "DD-PBE0": -0.78, "r²SCAN": -0.41, "PBEsol": -0.34}, "principal_values_in_HSE06_MHz": [6.98, 6.98, 5.14], "axis_of_b_in_HSE06": "0.02 1.00 -0.02", "quadrupole_coupling_eQVzz/h_MHz": {"HSE06": 4.89, "DD-PBE0": 6.17, "r²SCAN": 2.58, "PBEsol": 1.65}, "η_in_HSE06": 0.02}], "agreement_between_methods": {"about": "Each is against HSE06. The overlap is 1 − Σ|s − s′|/Σ(|s| + |s′|) over all atoms, and is 1 where their spins are the same. The counts and the mean are over the shells above that have a principal value of 5 MHz or more in HSE06, and the mean is of the changes' sizes, in the principal value whose axis lies nearest to that of HSE06's largest.", "DD-PBE0": {"overlap_of_the_atoms'_spins": 0.89, "shells_with_the_same_sign_of_a": "7 of 7", "same_strongest_shell": true, "mean_change_in_the_largest_principal_value_percent": 10}, "r²SCAN": {"overlap_of_the_atoms'_spins": 0.77, "shells_with_the_same_sign_of_a": "6 of 6", "same_strongest_shell": true, "mean_change_in_the_largest_principal_value_percent": 21}, "PBEsol": {"overlap_of_the_atoms'_spins": 0.68, "shells_with_the_same_sign_of_a": "7 of 7", "same_strongest_shell": true, "mean_change_in_the_largest_principal_value_percent": 33}}, "host_crystal": {"space_group": "Fm-3m", "primitive_cell_Å": ["2.1019 -2.1019 0.0000", "-2.1019 0.0000 -2.1019", "2.1019 2.1019 0.0000"], "supercell_matrix": [[1, 4, 5], [-1, -2, 3], [3, -2, -1]], "nearest_image_Å": 12.6}, "run_times": ["a rough start in PBEsol or PBEsol+U, an HSE06 relaxation, and the couplings in HSE06 and then in the three other methods, in VASP (160 atoms): 7,651 s on 16 vCPUs (AMD EPYC)."]}